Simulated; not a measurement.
{"formula": "NaAgCu2Cl4", "space_group": "I-42m", "property": "spin–orbit splittings at the band edges", "method": {"name": "r²SCAN with spin–orbit coupling", "program": "dft", "known_error": "In our tests on 11 semiconductors with no atom heavier than tellurium, r²SCAN's split-off energies were typically 5% under the measured ones (in Carrier and Wei, arXiv:cond-mat/0403409), while its gaps are usually too narrow, and its spin splittings have had only one test against measurement (Sakano et al., arXiv:1205.3005)."}, "notes": ["The bands, and so the gap, were made self-consistent with spin–orbit coupling, with no atom moved.", "The remaining notes are on the crystal's structure and ground state.", "r²SCAN binds monovalent Cu in halides too weakly against divalent Cu and the metal, by 0.3 to 0.5 eV for each Cu atom in our tests against measurement. So it makes the real CuCl, CuBr and CuI unstable, and halides with less Cu too stable.", "r²SCAN puts Cu's and Ag's filled d levels too high, so such a compound's gap is typically 1 to 2 eV too narrow, and can close."], "structure": {"cell": {"a": 5.567, "c": 11.91}, "sites": [["Na", "2a", 0, 0, 0], ["Ag", "2b", 0, 0, 0.5], ["Cu", "4d", 0, 0.5, 0.25], ["Cl", "8i", 0.245, 0.245, 0.355]], "relaxed_in": "r²SCAN", "starting_structure": "a calculated one from the Alexandria database"}, "values": {"r²SCAN_gap_without_the_coupling_eV": 1.17, "r²SCAN_gap_with_the_coupling_eV": 1.1, "valence_top_at": "Γ", "conduction_bottom_at": "Γ", "valence_split_off_energy_eV": 0.1, "valence_spin_splitting_meV": 0, "valence_spin_splitting_coefficient_α_eV_Å": "under 0.05", "conduction_spin_splitting_meV": 0, "conduction_spin_splitting_coefficient_α_eV_Å": "under 0.05"}, "ground_state": {"method": "r²SCAN", "program": "dft", "energy_above_hull_meV_per_atom": 76, "magnetic_order": "none"}, "notes_on_the_results": {"notes": ["Without the coupling, the valence edge at Γ has three levels within 35 meV. With it, the second pair of levels there lies 94 meV lower than the first, and the third 119 meV lower. That fits one threefold level which the crystal field has split, with a split-off energy of 103 meV, though the levels' orbitals weren't examined. The coupling has the reverse of its sign in p orbitals, so papers often give this energy a minus sign.", "Without the coupling, the conduction edge isn't a threefold level that lies clear of the other bands, so it gets no split-off energy.", "Spins at the valence edge: the band's two branches lie within 1 meV of each other. Near Γ they have no splitting that is linear in k, or one with a coefficient under 0.05 eV Å. The fit gives about 0.007, which is too small to be resolved here.", "Spins at the conduction edge: the band's two branches lie within 1 meV of each other. Near Γ they have no splitting that is linear in k, or one with a coefficient under 0.05 eV Å. The fit gives about 0.007, which is too small to be resolved here."]}, "run_times": {"this_property": ["r²SCAN+SOC single point with band energies (8 atoms, 75 k-points, with a search for the band edges over many further k-points): 34 s on 16 vCPUs (Intel Xeon)."]}}